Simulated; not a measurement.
{"formula": "As2O3", "space_group": "C2", "property": "band gap", "method": {"name": "HSE06, without phonons or spin–orbit coupling, but for the values that name the coupling", "program": "dft", "known_error": "In our tests on crystals other than halides to which it gave 4 to 6 eV, HSE06 missed 14 measured band gaps by 0.4 eV on average, nearly always too narrow, and 28 edges of absorption by as much, either way."}, "notes": ["Coordinates of k are in the reciprocal axes of the conventional cell."], "values": {"band_gap_eV": 4.52, "gap_type": "indirect", "valence_top_at": "Γ", "conduction_bottom_at": "zone-boundary point k = (1, 0, 0)", "least_direct_gap_eV": 5.01, "least_direct_gap_at": "Γ", "band_gap_with_spin_orbit_eV": 4.52}, "measured": ["Measured on As2O3 (phase not stated): band gap 4.0 eV.", "Measured on As2O3 (monoclinic, P21/c): band gap 4.0 eV."], "structure": {"cell": {"a": 8.395, "b": 4.463, "c": 5.218, "beta": 122.46}, "sites": [["As", "4c", 0.2197, 0, 0.1869], ["O", "2a", 0, 0.1994, 0], ["O", "4c", 0.1514, 0.7976, 0.8418]], "relaxed_in": "r²SCAN+rVV10", "starting_structure": "a calculated one from the Alexandria database"}, "ground_state": {"method": "r²SCAN+rVV10", "program": "dft", "energy_above_hull_meV_per_atom": 15, "band_gap_eV": 3.69, "magnetic_order": "none"}, "notes_on_the_results": {"notes": ["Spin–orbit coupling doesn't change the gap in r²SCAN on this structure, and so is taken not to change HSE06's.", "The remaining notes are on the crystal's structure and ground state.", "The crystal's relaxation began in space group P1 with 5 atoms in the primitive cell, and ended within 0.03 Å of the higher symmetry of space group C2.", "The crystal lies 15 meV per atom above another structure of this formula, a measured one (COD 9009693) in space group P2_1/c."]}, "run_times": {"this_property": ["HSE06 single point with band energies (5 atoms, 80 k-points, bands at 1 k-point): 10 s on 16 vCPUs (AMD EPYC).", "r²SCAN single point, 2 runs (5 atoms): 9 s (5×5×5 k-mesh) and 17 s (504 k-points) on 4 vCPUs (AMD EPYC).", "r²SCAN single point with band energies, 3 runs (5 atoms, 5×5×5 k-mesh): from 6 s (bands at 15 k-points) to 16 s (bands at 373 k-points) on 4 vCPUs (AMD EPYC), summing to 31 s.", "r²SCAN+SOC single point with band energies (5 atoms, 5×5×5 k-mesh, with a search for the band edges over many further k-points): 11 s on 16 vCPUs (AMD EPYC).", "Together these used 9.4 vCPU-minutes.", "Of these, the runs added for a study of the band edges with spin–orbit coupling (methods run: r²SCAN, r²SCAN+SOC) used 6.7 vCPU-minutes.", "A calculation may also rest on runs that weren't added for it."]}}